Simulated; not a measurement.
{"formula": "La6IrPd5", "space_group": "Immm", "property": "plasma frequency and Fermi velocity", "method": {"name": "r²SCAN", "program": "The DFT code and BoltzTraP2 26.3.1", "known_error": "In our tests on 28 metals, its plasma frequencies missed the measured ones by 13% in the median and were mostly too high, most of all in the magnets Fe and FeSn, at 1.7 and 2.6 times the measured."}, "notes": ["BoltzTraP2 interpolated the bands from 2236 irreducible k-points. The sums over the Fermi surface are at 300 K, without spin–orbit coupling. The plasma frequency is Drude's, unscreened. All electrons are taken to have one mean free path λ, which isn't calculated. Correlations that make electrons heavier are left out."], "values": {"plasma_frequency_eV": 4.37, "rms_fermi_velocity_1e5_m_per_s": 5.03, "resistivity_times_mean_free_path_1e-16_ohm_m2": 13.8, "lowest_plasma_frequency_eV": 4.04, "highest_plasma_frequency_eV": 4.61, "resistivity_times_mean_free_path_along_best_axis_1e-16_ohm_m2": 12.5, "resistivity_times_mean_free_path_along_worst_axis_1e-16_ohm_m2": 15.8}, "structure": {"cell": {"a": 5.139, "b": 7.312, "c": 15.56}, "sites": [["La", "4g", 0, 0.2388, 0], ["La", "8l", 0, 0.2557, 0.3388], ["Ir", "2b", 0, 0.5, 0.5], ["Pd", "2c", 0.5, 0.5, 0], ["Pd", "4i", 0, 0, 0.181], ["Pd", "4j", 0.5, 0, 0.3315]], "relaxed_in": "r²SCAN", "starting_structure": "a calculated one from the Alexandria database"}, "ground_state": {"method": "r²SCAN", "program": "dft", "energy_above_hull_meV_per_atom": 73, "magnetic_order": "none"}, "notes_on_the_results": {"notes": ["The plasma frequency is 4.61 eV along b, 4.43 along a and 4.04 along c, with a root mean square of 4.37. On their own k-mesh, these sums have 0.70 states per eV and atom at the Fermi level.", "The resistivity times λ is 12.5 × 10⁻¹⁶ Ω m² along b, 13.5 along a and 15.8 along c, with a harmonic mean of 13.8."]}, "run_times": {"this_property": ["r²SCAN single point with band energies, 11 runs (12 atoms, 160 k-points): from 19 s (bands at 50 k-points) to 1.9 min (bands at 320 k-points) on 16 vCPUs, summing to 12 min.", "BoltzTraP2, band interpolation and Boltzmann transport, 5 runs (12 atoms, 6 bands): from 3 s (50 irreducible k-points) to 24 s (2,236 irreducible k-points) on 4 vCPUs (AMD EPYC), summing to 40 s.", "Together these used 3.2 vCPU-hours."]}}